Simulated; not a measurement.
{"formula": "GdCuO2", "space_group": "R-3m", "property": "dielectric response", "method": {"name": "r²SCAN finite displacements for the vibrations and the Born charges, by forces and Berry phases, and HSE06 perturbation theory for the electronic permittivity, at 0 K, in its magnetic order and averaged over that order's domains", "program": "dft", "known_error": "In our tests of this method on magnetic insulators in which HSE06 gave a value, most of them with a U, the electronic permittivity was typically 5% from the measured one (12 crystals, whose mean errors reached 10%), and the static one typically 7% (15, many measured at room temperature, whose mean errors reached 21%)."}, "notes": ["The indices and the reflectance, at normal incidence, hold well below the gap and above the vibrations, and the polarisability is by Clausius and Mossotti's relation. A single permittivity is a mean over directions, and the single index and the reflectance follow from the mean electronic permittivity. The principal indices are listed lowest first, and the birefringence is their spread.", "Tensors have x along a and y in the plane of a and b, and a Born tensor is that of the atom at its site's listed position, with a row for each direction of the field.", "The listed frequencies are harmonic, at Γ and transverse, with each degenerate set given once. Stability away from Γ wasn't calculated.", "The remaining notes are on the crystal's structure and ground state.", "r²SCAN binds monovalent Cu in oxides too weakly against divalent Cu and the metal, by about 0.1 eV for each Cu atom in our test against measurement. So it makes Cu₂O unstable against CuO and Cu, though the real one is stable.", "The gap in r²SCAN is typically 20 to 30% too narrow, by our tests.", "r²SCAN can choose the wrong magnetic order, or give one to a crystal that really has none."], "caution": "Some of these results are doubtful; see the notes after them.", "structure": {"cell": {"a": 3.612, "c": 16.998}, "sites": [["Gd", "3a", 0, 0, 0], ["Cu", "3b", 0, 0, 0.5], ["O", "6c", 0, 0, 0.3939]], "relaxed_in": "r²SCAN", "starting_structure": "a calculated one, made by putting other elements into a structure from the Materials Project or the Crystallography Open Database and relaxing it with the learned potential PET-OMat"}, "values": {"static_permittivity": 10.9, "electronic_permittivity": 4.16, "ionic_permittivity": 6.74, "refractive_index": 2.04, "principal_refractive_indices": [1.946, 2.086, 2.086], "birefringence": 0.141, "reflectance_below_the_gap": 0.117, "electronic_polarisability_Å3_per_formula_unit": 7.84, "static_permittivity_tensor": [[12.6, 0, 0], [0, 12.6, 0], [0, 0, 7.49]], "electronic_permittivity_tensor": [[4.35, 0, 0], [0, 4.35, 0], [0, 0, 3.79]], "born_charges_e": [{"site": "Gd", "mean": 4.06, "tensor": [[4.43, 0, 0], [0, 4.43, 0], [0, 0, 3.34]]}, {"site": "Cu", "mean": 0.36, "tensor": [[-0.13, 0, 0], [0, -0.13, 0], [0, 0, 1.34]]}, {"site": "O", "mean": -2.21, "tensor": [[-2.15, 0, 0], [0, -2.15, 0], [0, 0, -2.34]]}], "infrared_active_frequencies_cm-1": [113, 210, 300, 620], "permittivity_that_each_adds": [1.76, 0.8, 3.75, 0.43], "other_optical_frequencies_cm-1": [357, 672], "highest_polar_longitudinal_frequency_cm-1": 723}, "ground_state": {"method": "r²SCAN", "program": "dft", "energy_above_hull_meV_per_atom": 22, "magnetic_order": "antiferromagnetic"}, "notes_on_the_results": {"notes": ["Perturbation theory here doesn't take r²SCAN with spin, so the electronic permittivity is HSE06's, on the same structure. The field's k-mesh was a little too coarse. So HSE06's response is corrected by half of the change that PBEsol shows from that mesh to a converged one, since HSE06's electronic permittivity changed by about that share in our tests. Uncorrected, the mean electronic permittivity is 4.12.", "Of the 6.74 that the ions add to the mean permittivity, 3.75 comes from the vibration at 300 cm⁻¹ (kinetic energy 87% O), 1.76 from that at 113 cm⁻¹ (71% Cu and 29% Gd) and 0.80 from that at 210 cm⁻¹ (47% Cu, 38% Gd and 15% O). The polar vibrations' mean frequency, weighted by what each adds and taken over inverse squares, is 184 cm⁻¹.", "The lowest optical vibration's kinetic energy is 71% Cu and 29% Gd, and the highest one's 100% O.", "The structure's symmetry forbids piezoelectricity.", "For comparison, the crystal was relaxed again and calculated wholly in PBEsol. Its volume there is 2.0% smaller. That gives a mean electronic permittivity of 5.37 and a static one of 12.4, with the lowest vibration at 111 cm⁻¹. That relaxation, and any run in PBEsol with phonons or Berry phases, count in this record's times, but not in its values."]}, "run_times": {"this_property": ["r²SCAN finite-difference Γ-point phonons with their ground state (8 atoms, 120 k-points, spin-polarised): 5.0 min on 16 vCPUs (AMD EPYC).", "r²SCAN single point with Berry-phase polarisation, 9 runs (8 atoms, 320 k-points, spin-polarised): 45 s to 2.1 min each on 16 vCPUs (AMD EPYC), summing to 12 min.", "HSE06 single point (8 atoms, 36 k-points, spin-polarised): 19 s on 16 vCPUs (AMD EPYC).", "HSE06 DFPT permittivity and Born charges with their ground state (8 atoms, 36 k-points, spin-polarised): 17 min on 16 vCPUs (AMD EPYC).", "PBEsol single point, 3 runs (8 atoms, spin-polarised): from 8 s (80 k-points) to 25 s (384 k-points) on 4 vCPUs (AMD EPYC), summing to 53 s.", "PBEsol single point with band energies, 2 runs (8 atoms, spin-polarised): 12 s (300 k-points, bands at 142 k-points) and 12 s (384 k-points, bands at 141 k-points) on 16 vCPUs (AMD EPYC).", "PBEsol single point with band energies, 4 runs (8 atoms, spin-polarised): from 20 s (300 k-points, bands at 11 k-points) to 27 s (384 k-points, bands at 26 k-points) on 4 vCPUs (AMD EPYC), summing to 93 s.", "PBEsol DFPT permittivity and Born charges with their ground state (8 atoms, 36 k-points, spin-polarised): 1.8 min on 4 vCPUs (AMD EPYC).", "PBEsol DFPT permittivity and Born charges with their ground state (8 atoms, 120 k-points, 480-point k-mesh for the field's response in a reduced basis, 768-point k-mesh for the sum of the electric susceptibility, spin-polarised): 3.5 min on 16 vCPUs (AMD EPYC).", "PBEsol relaxation (8 atoms, 80 k-points, spin-polarised, 5 steps): 18 s on 4 vCPUs (AMD EPYC).", "PBEsol DFPT Γ-point phonons, permittivity and Born charges with their ground state (8 atoms, 128 k-points, 128-point k-mesh for the field's response in a reduced basis, 864-point k-mesh for the sum of the electric susceptibility, spin-polarised): 11 min on 16 vCPUs (Intel Xeon).", "Together these used 14 vCPU-hours."]}}